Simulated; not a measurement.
{"formula": "ScTaS4", "space_group": "P2/m", "property": "point defect", "of": {"defect": "S vacancy", "site": ["S", "2n", 0.1837, 0.5, 0.755]}, "method": {"name": "r²SCAN+rVV10 supercell at one k-point, searched from several starting structures in PBEsol, corrected for its size, and set against HSE06's band edges", "program": "VASP 6.6.1, with our DFT code for the band edges and the permittivity, and pydefect 0.10.1 for the correction", "known_error": "Seven anion vacancies' levels were 0.6 eV from measured ones on average; formation energies were 0.5 eV off for Schottky and Frenkel pairs, nearly all in halides, and a like calculation of neutral oxygen vacancies was 0.8 eV off."}, "caution": "Some of these results are doubtful; see the notes after them.", "structure": {"cell": {"a": 6.214, "b": 3.538, "c": 5.781, "beta": 90.02}, "sites": [["Sc", "1a", 0, 0, 0], ["Ta", "1e", 0.5, 0.5, 0], ["S", "2m", 0.3451, 0, 0.2476], ["S", "2n", 0.1837, 0.5, 0.755]], "relaxed_in": "r²SCAN+rVV10", "starting_structure": "a calculated one from the Alexandria database"}, "values": {"stable_charges": null, "transition_levels": null, "formation_energy_with_fermi_level_at_valence_band_top_eV": null, "formation_energy_with_fermi_level_in_mid_gap_eV": null}, "ground_state": {"method": "r²SCAN+rVV10", "program": "our DFT code", "energy_above_hull_meV_per_atom": 18, "magnetic_order": "none"}, "notes_on_the_results": {"notes": ["Charges from +2 to 0 were calculated, in a supercell of 48 atoms whose images lie 11.0 Å apart. There, at one mean-value k-point, away from Γ, VASP relaxed six defect structures with PBEsol, and then, with r²SCAN+rVV10, the best at each charge that the defect held. A relaxation stops, often at its first step in the second functional, once it is predicted to gain under 4 meV more in the first or 8 meV in the second, and that gain is counted. One that runs out of steps may have up to 50 meV left. The size correction (after Kumagai and Oba) uses a static permittivity taken as 8 to over 200 by axis. In our DFT code's perturbation theory with r²SCAN a polar vibration is imaginary, at 114i cm⁻¹, perhaps only for want of k-points, and that vibration is taken as real and very soft. That functional gives this crystal a direct gap of only 0.45 eV, so the permittivity is a rough one, from a coarse k-mesh that avoids the points of high symmetry. Of two sites it is on the one that is lowest at a charge of +2, by 0.04 eV in PBEsol. Its other charges were started only there, and on another site its levels may differ.", "The band edges are HSE06's, by our DFT code, 0.7 eV apart. Aligned by the mean electrostatic potential, HSE06's valence-band top lies 0.26 eV below r²SCAN+rVV10's, and its conduction-band bottom 0.16 eV above r²SCAN+rVV10's, whose gap is 0.31 eV with the supercell's settings. These values leave out spin–orbit coupling, which narrows the ground state's gap by 0.03 eV. Unless it is said below, a deep level stays put while those edges move, so its depth changes by that edge's shift.", "The defect's levels aren't settled, since the perfect crystal itself gains by the distortion that the defect sets off.", "What follows is what came out all the same, and none of it is settled. Started from the distortion around one of the defect's states, the perfect supercell falls by 0.67 eV in PBEsol, and each state's energy may hold a gain of that kind. As the Fermi level rises through the gap, the defect's charge goes from +2 to +1, then 0. (+2/+1) lies 0.62 eV above the valence-band top and 0.10 eV below the conduction-band bottom: its electron traps itself on a pair of Ta that were 3.54 Å apart. That comes from the closed shell's own orbital, counted from the band edge, which avoids the self-interaction that spreads such a carrier. This level moves with that edge, so HSE06's shift is no part of its depth. In our tests an electron that spreads this far over its neighbours came out up to 1 eV deeper than in HSE06, where that charge often wasn't stable. (+1/0) isn't settled: at a charge of 0, a further electron may well be held like the one before it, but this method can't show by how much. It isn't known whether the defect can turn negative.", "At a charge of +2, its nearest Ta (at first 2.42 Å away) moves about 0.45 Å outwards, and its 2 nearest Sc (at first 2.54 Å away) move about 0.25 Å outwards. At a charge of +1 the defect has the trapped electron. It is shared by two Ta, which close from 3.54 to 3.41 Å and hold 33% and 26% of its orbital.", "Formation energy, not settled: 0.60 eV with the Fermi level in mid-gap (−0.12 eV at the valence-band top and 1.22 eV or less at the conduction-band bottom), under the conditions of growth that favour the defect most, with a chemical potential, counted from the element at 0 K, of −0.23 eV for S, in equilibrium with solid TaS₂ from the Materials Project and solid TaS₃ from the Materials Project. Where the energy is below zero, the defect would form until it had moved the Fermi level. These energies put the crystal 18 meV per atom above its competing phases of other formulas, which is within the functional's error, so it is taken as level with them, which narrows the chemical potentials' range or fixes them.", "These further numbers aren't settled. The distortion that traps the electron costs 0.27 eV, so that its light would peak at 0.35 eV.", "The remaining notes are on the crystal's structure and ground state.", "In r²SCAN+rVV10, a gap as narrow as this crystal's is often half the real one, or less."]}, "run_times": {"this_property": ["Our DFT code, r²SCAN single point, 2 runs (6 atoms): 7 s (72 k-points) and 12 s (288 k-points) on 4 vCPUs (AMD EPYC).", "Our DFT code, r²SCAN single point with band energies (6 atoms, 168 k-points, bands at 288 k-points): 7 s on 16 vCPUs (AMD EPYC).", "Our DFT code, r²SCAN single point with band energies, 2 runs (6 atoms, 168 k-points): 11 s (bands at 10 k-points) and 12 s (bands at 51 k-points) on 4 vCPUs (AMD EPYC).", "Our DFT code, HSE06 single point with band energies (6 atoms, 128 k-points, bands at 6 k-points): 71 s on 16 vCPUs (Intel Xeon).", "Our DFT code, HSE06 single point (6 atoms, 128 k-points): 35 s on 16 vCPUs (Intel Xeon).", "Our DFT code, r²SCAN single point with band energies (6 atoms, 160 k-points, bands at 4 k-points): 14 s on 4 vCPUs (Intel Xeon).", "Our DFT code, r²SCAN DFPT permittivity and Born charges with their ground state (6 atoms, 72 k-points): 35 s on 16 vCPUs (Intel Xeon).", "Our DFT code, r²SCAN DFPT Γ-point phonons with their ground state (6 atoms, 72 k-points): 2.4 min on 16 vCPUs (Intel Xeon).", "pydefect, finite-size charge corrections, 8 runs: 2 to 3 s each on 4 vCPUs, summing to 21 s.", "Its runs, timed or not, include those on the perfect crystal, and any on an element, but not those behind its hull of competing phases."]}}